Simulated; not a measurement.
{"formula": "LaCo2AlC", "space_group": "Cmcm", "property": "band gap", "method": {"name": "HSE06, without phonons or spin–orbit coupling", "program": "dft", "known_error": "In our tests HSE06 closed several narrow gaps, of up to 0.3 eV, and an optical one of 0.75 eV. A zero can also be false where the real crystal has a lower symmetry."}, "notes": ["The remaining notes are on the crystal's structure and ground state.", "r²SCAN puts the magnetic metals Cr, Fe and Co too low in energy beside many of their compounds, so one that has been made can seem unstable, most of all where that element is among its competing phases."], "caution": "The crystal's structure or ground state is in some doubt; see the notes after the results.", "values": {"band_gap_eV": 0.0}, "structure": {"cell": {"a": 4.124, "b": 10.812, "c": 6.794}, "sites": [["La", "4c", 0, 0.4386, 0.25], ["Co", "8f", 0, 0.1575, 0.0671], ["Al", "4c", 0, 0.7231, 0.25], ["C", "4a", 0, 0, 0]], "relaxed_in": "r²SCAN", "starting_structure": "a calculated one from the Alexandria database"}, "ground_state": {"method": "r²SCAN", "program": "dft", "energy_above_hull_meV_per_atom": 139, "band_gap_eV": 0.0, "magnetic_order": "antiferromagnetic"}, "notes_on_the_results": {"notes": ["The remaining notes are on the crystal's structure and ground state.", "DFT often gives a metal weak moments that the real one lacks, so this one's may not be real."]}, "run_times": {"this_property": ["HSE06 single point with band energies (20 atoms, 72 k-points, bands at 13 k-points, spin-polarised): 87 s on 16 vCPUs (AMD EPYC).", "HSE06 single point (20 atoms, 72 k-points, spin-polarised): 2.9 min on 16 vCPUs (Intel Xeon).", "Together these used 70 vCPU-minutes."]}}